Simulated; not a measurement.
{"formula": "Sr2Al7Ge", "space_group": "P4mm", "property": "optical response and colour of a metal", "method": {"name": "r²SCAN", "program": "dft", "known_error": "In our tests on 21 metals, its reflectance near 633 nm missed the measured one by 4 percentage points in the median, but by 19 to 28 in copper, TiN and AuAl₂, and in an earlier test by 38 in VN."}, "notes": ["The spectrum is that of independent particles, without local fields or spin–orbit coupling. The free electrons' damping isn't calculated, but taken as 0.1 eV. The transitions between bands are smeared by 0.1 eV, and their lifetimes, which would smooth peaks and dips, are left out.", "A reflectance is a flat surface's at normal incidence, and the colour is that of its mirror reflection in daylight. They and ε are means over polarisations. The film is free-standing and has that mean ε, and the sunlight is AM1.5G. The sphere is far smaller than the wavelength, and a value for a range is a mean over photon energy.", "The lowest plasmon is taken as the first energy at which ε₁ rises through zero with an ε₂ under 2, or under 5 if that zero is sharp. The strongest peak of energy loss can lie far higher. Over 8 eV ε₁ often grazes zero, so the plasmon can be many eV wide, and another zero could have counted. Its energy hasn't been tested against measurement."], "structure": {"cell": {"a": 4.482, "c": 10.954}, "sites": [["Sr", "1a", 0, 0, 0], ["Sr", "1b", 0.5, 0.5, 0.4976], ["Al", "1a", 0, 0, 0.3822], ["Al", "1a", 0, 0, 0.6229], ["Al", "1b", 0.5, 0.5, 0.1162], ["Al", "2c", 0.5, 0, 0.2483], ["Al", "2c", 0.5, 0, 0.752], ["Ge", "1b", 0.5, 0.5, 0.8829]], "relaxed_in": "r²SCAN", "starting_structure": "a calculated one from the Materials Project"}, "values": {"unscreened_plasma_energy_of_free_electrons_eV": 4.58, "least_unscreened_plasma_energy_over_polarisations_eV": 2.08, "polarisation_of_plasmon_and_onset": "across c", "lowest_plasmon_eV": 13.13, "interband_onset_eV": null, "reflectance_percent": {"450 nm": 60, "550 nm": 61, "633 nm": 57, "650 nm": 57}, "permittivity_at_633_nm": {"ε1": 6.0, "ε2": 29}, "interband_ε2": {"0.5 eV": 35, "0.75 eV": 20, "1 eV": 21, "1.25 eV": 23, "1.5 eV": 24, "2 eV": 29, "3 eV": 22, "5 eV": 4.3}, "colour_CIELAB": {"L*": 82, "a*": -1, "b*": 0, "C*": 1}, "sunlight_absorbed_by_an_opaque_piece_percent": 40, "daylight_through_a_10_nm_film_percent": 15, "width_of_hyperbolic_range_eV": 0.12, "absorption_of_a_small_sphere_in_water_um2_per_um3": {"400 to 700 nm": 11, "700 to 1350 nm": 4.5}, "mean_interband_ε2_from_800_to_2500_nm": 23}, "ground_state": {"method": "r²SCAN", "program": "dft", "energy_above_hull_meV_per_atom": 34, "magnetic_order": "none"}, "notes_on_the_results": {"notes": ["The free electrons' plasma energy is 4.58 eV (5.4 across c and 2.1 along c). The plasmon is given for light polarised across c, where the crystal conducts best. That polarisation's ε₁ first rises through zero at 1.43 eV, but with an ε₂ of 23 that is too damped to count as a plasmon. The lowest zero that is sharp, or has little loss, is the plasmon at 13.13 eV.", "Up to 8 eV, the mean ε₂ of the transitions between bands has a local peak of 30 at 2.1 eV. For light polarised across c, the ε₂ of the transitions between bands is already over 1 at 0.3 eV, the lowest energy that is looked at, so no onset is given. A clear window, in which it stays under 1 just above the plasmon, is looked for only where the plasmon lies under 5 eV.", "The absorption of a small sphere of it in water has no strong, clear peak between 0.5 and 5 eV, but rises to 85 μm² per μm³ by 5 eV. The sphere's plasmon needs ε₁ near −3.5 and a small ε₂.", "From 0.55 eV to 0.67 eV the crystal is hyperbolic: ε₁ is negative for one polarisation and positive for another, and in both larger in size than ε₂. The loss matters least at 0.60 eV, where ε is −75 + 46i across c and 23 + 22i along c. Its lower end is set by the positive ε₁, and just beyond it ε is 21 + 21i along c. Its upper end is set by the positive ε₁, and just beyond it ε is 23 + 23i along c."]}, "run_times": {"this_property": ["r²SCAN single point with independent-particle optics (10 atoms, 256 k-points, 128-point k-mesh for the optics, 102 bands, k·p interpolation between the k-points): 91 s on 4 vCPUs (AMD EPYC)."]}}